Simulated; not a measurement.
{"material": "Rh on GaN(10-10)", "family": "contacts to nitride semiconductors", "design": {"semiconductor": "GaN", "face": "(10-10)", "contact": "Rh"}, "name": "Rh on GaN(10-10)", "semiconductor": "GaN", "semiconductor_face": "(10-10)", "contact": "Rh", "contact_structure": "fcc", "contact_space_group": "Fm-3m", "spin": "none, so any magnetic order is left out", "terminating_element": null, "segregated_element": null, "method": "Periodic cells of alternating semiconductor and contact, each with two interfaces and its own orientation of the contact, which takes the strain. The learned potential PET-MAD chose each cell's endings and arrangement. Our DFT code then relaxed all but the semiconductor's middle in r²SCAN (PAW, 480 eV). A barrier joins r²SCAN's Fermi level to the bulk's HSE06 band edges through the electrostatic potential in that middle, with spin–orbit coupling in the valence edge. It and the interface energy are means of the cell's two interfaces. The interface energy is against the bulk semiconductor and the strained contact, whose strain energy is the learned potential's, at the chemical potentials given, which are in the middle of any range that is left free, and against the pure element for any added atoms. That with no reservoir has each cell at the potentials that favour it least, of those that the two crystals allow. A relaxation has settled once its forces are under 0.12 eV/Å and the next step promises under 0.03 eV, or once they are under 0.35 eV/Å and two steps have gained under 0.03 eV.", "check_against_measurements": {"summary": "This method failed its comparison with measurements on such contacts. Against published electron barriers of 13 contacts on GaN and AlN, it was 1.16 eV off (root mean square), though studies of n-type and p-type layers differ by more than that among themselves. Within one study, the difference between two contacts was 1.00 eV off, which is worse than the 0.42 eV of predicting none. AlGaN₂, BN, most compounds and interface energies are unchecked. That comparison came before the search was made to favour stoichiometric faces, and a rerun of most of its cases was still worse than predicting none. The calculated gaps of GaN and AlN are 3.15 and 5.61 eV, against a measured 3.43 (Liu et al., MRS Proceedings) and 6.02 (Physical Review B 82, 075208, 2010). So these values are this method's, and aren't known to be a real contact's.", "properties": {}}, "notes": ["every interface is clean and at 0 K; the search lets the outer 3 to 4 Å of each crystal mix, which for a reactive metal can take up most or all of the contact, as that may be only 11 Å thick", "the search is short and can miss the lowest arrangement, and the barriers have no image lowering or band bending", "the k-mesh is shifted to leave out the zone's centre, so states at a band's very edge aren't sampled; a negative barrier means that the Fermi level lies in the band, and its size is rough", "VASP supplied the band edges' small steps from the k-mesh to the true extrema, and the spin–orbit shift", "in choosing the cells, any more or less N than a stoichiometric face has was priced at whichever end of the semiconductor's range of chemical potentials favours it least"], "electron_barrier_eV": 1.58, "hole_barrier_eV": 1.57, "hse06_band_gap_eV": 3.15, "interface_energy_J_per_m2": 2.09, "interface_energy_with_no_reservoir_J_per_m2": 2.12, "values_are": "means over the cells", "cells_without_a_result": 0, "barrier_standard_error_eV": 0.16, "barrier_standard_error_is": "from the 0.27 eV by which such a contact's cells usually scatter", "chemical_potentials_against_the_elements_eV": {"Ga": -0.65, "N": -0.65, "Rh": 0.0}, "cells": [{"contact_face": "(100)", "contact_strains_percent": [1.6, -3.2], "area_angstrom2": 49.7, "formula": "Ga48N48Rh49", "electron_barrier_eV": 1.57, "hole_barrier_eV": 1.59, "interface_energy_J_per_m2": 2.09, "k_mesh": [4, 4, 1], "largest_force_eV_per_angstrom": 0.068, "relaxation_settled": true, "thickest_mixed_layer_angstrom": 0.0, "contact_atoms": 49, "contact_atoms_over_3.6_angstrom_from_the_semiconductors": 35, "structure_from_the_learned_potential": {"lattice_angstrom": [[3.188, 5.194, 0.0], [-6.377, 5.194, 0.0], [0.456, 1.863, 35.75]], "species": ["Rh", "Rh", "Rh", "Rh", "Rh", "Rh", "Rh", "Rh", "Rh", "Rh", "Rh", "Rh", "Rh", "Rh", "N", "Ga", "Ga", "Ga", "N", "N", "Ga", "Ga", "Ga", "N", "N", "N", "N", "N", "N", "Ga", "Ga", "Ga", "Ga", "N", "N", "N", "Ga", "Ga", "Ga", "N", "Ga", "N", "Ga", "N", "Ga", "N", "Ga", "N", "Ga", "N", "Ga", "N", "Ga", "N", "Ga", "N", "Ga", "N", "Ga", "N", "Ga", "N", "Ga", "N", "Ga", "N", "Ga", "N", "Ga", "N", "Ga", "N", "Ga", "N", "Ga", "N", "Ga", "N", "Ga", "N", "Ga", "N", "Ga", "N", "Ga", "N", "Ga", "Ga", "N", "N", "N", "Ga", "Ga", "Ga", "Ga", "N", "N", "N", "N", "N", "N", "Ga", "Ga", "Ga", "N", "N", "Ga", "Ga", "Ga", "N", "Rh", "Rh", "Rh", "Rh", "Rh", "Rh", "Rh", "Rh", "Rh", "Rh", "Rh", "Rh", "Rh", "Rh", "Rh", "Rh", "Rh", "Rh", "Rh", "Rh", "Rh", "Rh", "Rh", "Rh", "Rh", "Rh", "Rh", "Rh", "Rh", "Rh", "Rh", "Rh", "Rh", "Rh", "Rh"], "cartesian_positions_angstrom": [[-1.5, 5.298, -14.058], [-0.128, 3.059, -14.05], [-2.876, 7.492, -14.044], [-5.144, 6.022, -14.039], [2.186, 4.527, -14.037], [-3.752, 3.798, -14.031], [0.765, 6.777, -14.022], [0.321, 4.926, -12.283], [-3.328, 5.648, -12.224], [-0.612, 1.156, -12.212], [-2.389, 9.338, -12.154], [-1.919, 3.384, -12.11], [-4.719, 7.873, -12.071], [-1.108, 7.101, -11.996], [-1.624, 8.374, -10.256], [-1.557, 5.284, -10.133], [-4.753, 5.273, -10.091], [1.618, 5.19, -10.093], [1.594, 3.224, -10.084], [-1.609, 3.325, -10.076], [0.007, 7.808, -9.243], [-0.021, 2.6, -9.24], [-3.179, 7.778, -9.231], [0.02, 0.641, -9.157], [0.033, 5.865, -9.146], [-3.172, 5.84, -9.145], [-3.18, 8.429, -7.379], [-3.205, 3.234, -7.378], [-0.007, 3.232, -7.375], [0.002, 5.187, -7.33], [-3.183, 5.182, -7.32], [-3.183, 10.381, -7.321], [-4.784, 7.79, -6.453], [-4.779, 5.835, -6.424], [-1.592, 5.83, -6.422], [1.596, 5.831, -6.425], [-1.599, 2.593, -6.45], [-1.597, 7.784, -6.441], [-1.593, 5.191, -4.586], [-1.596, 3.235, -4.607], [-4.782, 5.194, -4.587], [-1.595, 8.432, -4.604], [1.595, 5.192, -4.588], [1.594, 3.236, -4.608], [-3.188, 2.599, -3.682], [0.0, 5.836, -3.682], [-3.188, 7.792, -3.682], [-3.188, 5.836, -3.682], [0.0, 2.599, -3.682], [0.0, 0.642, -3.682], [0.0, 5.196, -1.841], [0.0, 3.239, -1.841], [-3.188, 5.196, -1.841], [-3.188, 3.239, -1.841], [0.0, 0.002, -1.841], [-3.188, 8.433, -1.841], [-1.594, 2.599, -0.92], [1.594, 5.836, -0.92], [-1.594, 7.792, -0.92], [-1.594, 5.836, -0.92], [1.594, 2.599, -0.92], [-4.783, 5.836, -0.92], [1.594, 5.196, 0.92], [1.594, 3.239, 0.92], [-1.594, 5.196, 0.92], [-1.594, 3.239, 0.92], [-4.783, 5.196, 0.92], [-1.594, 8.433, 0.92], [0.0, 2.599, 1.841], [0.0, 0.642, 1.841], [-3.188, 2.599, 1.841], [0.0, 5.836, 1.841], [-3.188, 7.792, 1.841], [-3.188, 5.836, 1.841], [0.0, 0.002, 3.682], [-3.188, 8.433, 3.682], [0.0, 5.196, 3.682], [0.0, 3.239, 3.682], [-3.188, 5.196, 3.682], [-3.188, 3.239, 3.682], [1.595, 2.596, 4.587], [-4.785, 5.835, 4.607], [-1.593, 2.6, 4.588], [1.594, 5.837, 4.603], [-1.594, 7.792, 4.588], [-1.594, 5.836, 4.608], [1.592, 5.194, 6.442], [-4.788, 5.198, 6.451], [1.598, 3.241, 6.422], [-1.589, 3.245, 6.423], [-1.591, 8.436, 6.424], [-1.595, 5.201, 6.453], [0.007, 7.794, 7.321], [0.006, 2.596, 7.321], [-3.186, 7.794, 7.331], [-3.194, 5.839, 7.374], [0.009, 5.842, 7.38], [-0.017, 0.647, 7.379], [0.02, 3.258, 9.144], [-3.153, 8.476, 9.145], [-3.165, 3.254, 9.155], [0.01, 5.196, 9.233], [-3.21, 5.212, 9.24], [-3.181, 10.418, 9.245], [-4.797, 5.938, 10.076], [-1.594, 5.837, 10.085], [-1.562, 2.694, 10.092], [-1.566, 7.803, 10.092], [-4.742, 7.897, 10.133], [1.564, 5.791, 10.263], [2.083, 4.514, 11.992], [-1.53, 5.289, 12.07], [-5.105, 5.994, 12.109], [0.803, 6.752, 12.151], [-3.799, 3.763, 12.216], [-0.142, 3.063, 12.228], [-2.864, 7.538, 12.284], [-2.424, 9.384, 14.026], [-0.566, 1.21, 14.034], [-1.956, 3.434, 14.042], [-1.003, 7.132, 14.039], [0.313, 4.905, 14.045], [-3.318, 5.664, 14.051], [-4.689, 7.902, 14.056], [-2.87, 7.514, 15.966], [2.15, 4.546, 15.949], [0.775, 6.758, 15.968], [-3.776, 3.797, 15.949], [-5.151, 6.021, 15.954], [-0.137, 3.058, 15.961], [-1.496, 5.291, 15.944], [-2.416, 9.36, 17.876], [-0.59, 1.201, 17.875], [-1.964, 3.426, 17.88], [-3.319, 5.654, 17.87], [-4.696, 7.877, 17.882], [0.32, 4.906, 17.878], [-1.048, 7.135, 17.87], [-5.147, 6.016, 19.785], [-0.132, 3.055, 19.802], [-1.507, 5.276, 19.798], [-2.869, 7.509, 19.79], [2.149, 4.548, 19.806], [0.773, 6.771, 19.785], [-3.77, 3.806, 19.8]]}, "structure_relaxed_in_r2scan": {"lattice_angstrom": [[3.188, 5.194, 0.0], [-6.377, 5.194, 0.0], [0.451, 1.864, 35.762]], "species": ["Rh", "Rh", "Rh", "Rh", "Rh", "Rh", "Rh", "Rh", "Rh", "Rh", "Rh", "Rh", "Rh", "Rh", "N", "Ga", "Ga", "Ga", "N", "N", "Ga", "Ga", "Ga", "N", "N", "N", "N", "N", "N", "Ga", "Ga", "Ga", "Ga", "N", "N", "N", "Ga", "Ga", "Ga", "N", "Ga", "N", "Ga", "N", "Ga", "N", "Ga", "N", "Ga", "N", "Ga", "N", "Ga", "N", "Ga", "N", "Ga", "N", "Ga", "N", "Ga", "N", "Ga", "N", "Ga", "N", "Ga", "N", "Ga", "N", "Ga", "N", "Ga", "N", "Ga", "N", "Ga", "N", "Ga", "N", "Ga", "N", "Ga", "N", "Ga", "N", "Ga", "Ga", "N", "N", "N", "Ga", "Ga", "Ga", "Ga", "N", "N", "N", "N", "N", "N", "Ga", "Ga", "Ga", "N", "N", "Ga", "Ga", "Ga", "N", "Rh", "Rh", "Rh", "Rh", "Rh", "Rh", "Rh", "Rh", "Rh", "Rh", "Rh", "Rh", "Rh", "Rh", "Rh", "Rh", "Rh", "Rh", "Rh", "Rh", "Rh", "Rh", "Rh", "Rh", "Rh", "Rh", "Rh", "Rh", "Rh", "Rh", "Rh", "Rh", "Rh", "Rh", "Rh"], "cartesian_positions_angstrom": [[-1.506, 5.287, -14.048], [-0.122, 3.045, -14.059], [-2.869, 7.501, -14.052], [-5.14, 6.006, -14.041], [2.164, 4.522, -14.047], [-3.763, 3.787, -14.04], [0.777, 6.777, -14.033], [0.326, 4.919, -12.286], [-3.331, 5.648, -12.228], [-0.604, 1.17, -12.223], [-2.408, 9.332, -12.149], [-1.907, 3.414, -12.104], [-4.714, 7.867, -12.067], [-1.08, 7.109, -12.024], [-1.635, 8.378, -10.266], [-1.557, 5.279, -10.149], [-4.745, 5.28, -10.109], [1.616, 5.201, -10.106], [1.59, 3.24, -10.066], [-1.604, 3.323, -10.055], [-0.003, 7.821, -9.248], [-0.016, 2.604, -9.226], [-3.181, 7.787, -9.225], [0.024, 0.647, -9.156], [0.023, 5.877, -9.147], [-3.165, 5.848, -9.14], [-3.181, 8.434, -7.366], [-3.205, 3.238, -7.371], [-0.006, 3.239, -7.36], [-0.0, 5.192, -7.34], [-3.182, 5.186, -7.325], [-3.183, 10.385, -7.329], [-4.784, 7.793, -6.45], [-4.778, 5.838, -6.423], [-1.591, 5.834, -6.42], [1.596, 5.834, -6.426], [-1.601, 2.596, -6.451], [-1.596, 7.787, -6.44], [-1.593, 5.191, -4.591], [-1.597, 3.236, -4.602], [-4.782, 5.195, -4.592], [-1.594, 8.433, -4.597], [1.594, 5.194, -4.594], [1.595, 3.238, -4.602], [-3.188, 2.599, -3.682], [0.0, 5.836, -3.682], [-3.188, 7.792, -3.682], [-3.188, 5.836, -3.682], [0.0, 2.599, -3.682], [0.0, 0.642, -3.682], [0.0, 5.196, -1.841], [0.0, 3.239, -1.841], [-3.188, 5.196, -1.841], [-3.188, 3.239, -1.841], [0.0, 0.002, -1.841], [-3.188, 8.433, -1.841], [-1.594, 2.599, -0.92], [1.594, 5.836, -0.92], [-1.594, 7.792, -0.92], [-1.594, 5.836, -0.92], [1.594, 2.599, -0.92], [-4.783, 5.836, -0.92], [1.594, 5.196, 0.92], [1.594, 3.239, 0.92], [-1.594, 5.196, 0.92], [-1.594, 3.239, 0.92], [-4.783, 5.196, 0.92], [-1.594, 8.433, 0.92], [0.0, 2.599, 1.841], [0.0, 0.642, 1.841], [-3.188, 2.599, 1.841], [0.0, 5.836, 1.841], [-3.188, 7.792, 1.841], [-3.188, 5.836, 1.841], [0.0, 0.002, 3.682], [-3.188, 8.433, 3.682], [0.0, 5.196, 3.682], [0.0, 3.239, 3.682], [-3.188, 5.196, 3.682], [-3.188, 3.239, 3.682], [1.595, 2.595, 4.591], [-4.785, 5.834, 4.601], [-1.594, 2.599, 4.592], [1.594, 5.837, 4.596], [-1.594, 7.792, 4.594], [-1.594, 5.836, 4.602], [1.592, 5.193, 6.44], [-4.788, 5.196, 6.45], [1.598, 3.24, 6.419], [-1.589, 3.245, 6.422], [-1.591, 8.435, 6.425], [-1.594, 5.199, 6.451], [0.007, 7.792, 7.33], [0.008, 2.593, 7.324], [-3.187, 7.793, 7.34], [-3.194, 5.84, 7.359], [0.008, 5.841, 7.367], [-0.016, 0.646, 7.368], [0.025, 3.257, 9.139], [-3.162, 8.479, 9.146], [-3.159, 3.25, 9.157], [0.008, 5.196, 9.226], [-3.203, 5.207, 9.225], [-3.191, 10.422, 9.244], [-4.794, 5.926, 10.048], [-1.598, 5.844, 10.069], [-1.552, 2.687, 10.109], [-1.568, 7.806, 10.107], [-4.743, 7.882, 10.147], [1.556, 5.784, 10.264], [2.103, 4.526, 12.027], [-1.527, 5.278, 12.071], [-5.094, 6.016, 12.095], [0.772, 6.751, 12.143], [-3.812, 3.769, 12.233], [-0.136, 3.063, 12.23], [-2.875, 7.523, 12.278], [-2.422, 9.382, 14.041], [-0.584, 1.196, 14.026], [-1.952, 3.425, 14.037], [-1.027, 7.13, 14.044], [0.312, 4.911, 14.06], [-3.322, 5.653, 14.052], [-4.696, 7.898, 14.052], [-2.865, 7.52, 15.973], [2.147, 4.544, 15.964], [0.783, 6.767, 15.968], [-3.775, 3.795, 15.965], [-5.151, 6.021, 15.945], [-0.132, 3.059, 15.958], [-1.499, 5.284, 15.947], [-2.421, 9.359, 17.884], [-0.579, 1.207, 17.871], [-1.965, 3.421, 17.891], [-3.311, 5.657, 17.866], [-4.69, 7.877, 17.885], [0.317, 4.914, 17.887], [-1.036, 7.146, 17.872], [-5.144, 6.026, 19.784], [-0.134, 3.048, 19.789], [-1.508, 5.28, 19.808], [-2.863, 7.512, 19.801], [2.15, 4.544, 19.816], [0.778, 6.773, 19.793], [-3.773, 3.804, 19.809]]}}, {"contact_face": "(111)", "contact_strains_percent": [2.8, -3.4], "area_angstrom2": 49.7, "formula": "Ga48N48Rh48", "electron_barrier_eV": 1.59, "hole_barrier_eV": 1.56, "interface_energy_J_per_m2": 2.09, "k_mesh": [6, 4, 1], "largest_force_eV_per_angstrom": 0.058, "relaxation_settled": true, "thickest_mixed_layer_angstrom": 0.0, "contact_atoms": 48, "contact_atoms_over_3.6_angstrom_from_the_semiconductors": 32, "structure_from_the_learned_potential": {"lattice_angstrom": [[0.0, 5.194, 0.0], [-9.565, 0.0, 0.0], [-4.644, 0.013, 35.555]], "species": ["Rh", "Rh", "Rh", "Rh", "Rh", "Rh", "Rh", "Rh", "Rh", "Rh", "Rh", "Rh", "Rh", "Rh", "Rh", "Rh", "N", "N", "Ga", "Ga", "N", "Ga", "Ga", "Ga", "N", "Ga", "N", "N", "N", "Ga", "N", "N", "Ga", "Ga", "Ga", "Ga", "N", "N", "N", "Ga", "Ga", "N", "Ga", "N", "Ga", "N", "Ga", "N", "Ga", "N", "Ga", "N", "Ga", "N", "Ga", "N", "Ga", "N", "Ga", "N", "Ga", "N", "Ga", "N", "Ga", "N", "Ga", "N", "Ga", "N", "Ga", "N", "Ga", "N", "Ga", "N", "Ga", "N", "Ga", "N", "Ga", "N", "Ga", "N", "Ga", "N", "Ga", "N", "Ga", "N", "N", "N", "Ga", "Ga", "Ga", "Ga", "N", "N", "Ga", "N", "N", "N", "N", "Ga", "Ga", "Ga", "Ga", "N", "Ga", "Ga", "N", "N", "Rh", "Rh", "Rh", "Rh", "Rh", "Rh", "Rh", "Rh", "Rh", "Rh", "Rh", "Rh", "Rh", "Rh", "Rh", "Rh", "Rh", "Rh", "Rh", "Rh", "Rh", "Rh", "Rh", "Rh", "Rh", "Rh", "Rh", "Rh", "Rh", "Rh", "Rh", "Rh"], "cartesian_positions_angstrom": [[-0.843, 0.056, -14.526], [-0.87, 2.649, -14.51], [-7.987, 3.969, -14.5], [-3.229, 1.377, -14.518], [-7.992, 1.383, -14.482], [-5.542, 5.243, -14.498], [-3.265, 3.933, -14.471], [-5.655, 2.657, -14.426], [-7.129, 0.09, -12.405], [-2.401, 0.09, -12.411], [-9.554, 3.968, -12.418], [-0.005, 1.35, -12.351], [-4.752, 1.298, -12.337], [-4.78, 3.824, -12.108], [-7.305, 2.692, -12.085], [-2.262, 2.687, -12.081], [-1.639, 3.222, -10.129], [-7.931, 3.215, -10.128], [-7.962, 5.182, -10.094], [-1.606, 5.188, -10.088], [-4.782, 3.343, -10.043], [-4.784, 0.091, -10.03], [-0.001, 2.568, -9.297], [-6.356, 2.614, -9.204], [-9.565, 0.618, -9.205], [-3.21, 2.616, -9.203], [-6.392, 0.674, -9.141], [-3.176, 0.676, -9.138], [-0.001, 3.22, -7.42], [-9.566, 5.176, -7.35], [-6.375, 3.241, -7.347], [-3.192, 3.242, -7.346], [-6.378, 5.191, -7.319], [-3.188, 5.192, -7.317], [-1.586, 2.596, -6.455], [-7.98, 2.595, -6.456], [-7.983, 0.637, -6.433], [-1.584, 0.638, -6.432], [-4.784, 0.644, -6.418], [-4.783, 2.6, -6.428], [-4.782, -0.0, -4.585], [-4.783, 3.24, -4.592], [-1.591, -0.001, -4.594], [-1.591, 3.235, -4.609], [-7.973, -0.001, -4.594], [-7.975, 3.235, -4.609], [-6.377, 2.599, -3.682], [-6.377, 0.642, -3.682], [-3.188, 2.599, -3.682], [-3.188, 0.642, -3.682], [0.0, 2.599, -3.682], [0.0, 0.642, -3.682], [-3.188, 0.002, -1.841], [-3.188, 3.239, -1.841], [0.0, 0.002, -1.841], [0.0, 3.239, -1.841], [-6.377, 0.002, -1.841], [-6.377, 3.239, -1.841], [-4.783, 2.599, -0.92], [-4.783, 0.642, -0.92], [-1.594, 2.599, -0.92], [-1.594, 0.642, -0.92], [-7.971, 2.599, -0.92], [-7.971, 0.642, -0.92], [-1.594, 0.002, 0.92], [-1.594, 3.239, 0.92], [-7.971, 0.002, 0.92], [-7.971, 3.239, 0.92], [-4.783, 0.002, 0.92], [-4.783, 3.239, 0.92], [-3.188, 2.599, 1.841], [-3.188, 0.642, 1.841], [0.0, 2.599, 1.841], [0.0, 0.642, 1.841], [-6.377, 2.599, 1.841], [-6.377, 0.642, 1.841], [0.0, 0.002, 3.682], [0.0, 3.239, 3.682], [-6.377, 0.002, 3.682], [-6.377, 3.239, 3.682], [-3.188, 0.002, 3.682], [-3.188, 3.239, 3.682], [-1.594, 2.599, 4.585], [-1.595, 0.645, 4.592], [-7.968, 2.598, 4.594], [-7.968, 0.64, 4.609], [-4.785, 2.598, 4.594], [-4.786, 0.64, 4.608], [-1.594, 5.204, 6.429], [-1.593, 3.248, 6.417], [-7.96, 3.242, 6.432], [-4.793, 3.242, 6.432], [-4.791, 5.199, 6.456], [-7.962, 5.199, 6.456], [-3.187, 2.604, 7.317], [-9.563, 2.603, 7.319], [-3.186, 0.654, 7.346], [-0.003, 0.653, 7.347], [-6.376, 2.589, 7.348], [-6.376, 0.633, 7.419], [-3.199, 3.287, 9.136], [-9.548, 3.284, 9.14], [-6.376, 3.23, 9.201], [-3.166, 5.226, 9.204], [-0.021, 5.224, 9.206], [-6.375, 5.18, 9.298], [-1.59, 2.702, 10.032], [-1.595, 0.76, 10.046], [-4.769, 2.607, 10.082], [-7.976, 2.601, 10.093], [-4.738, 0.641, 10.132], [-8.011, 0.632, 10.131], [-4.119, 0.102, 12.083], [-8.646, 0.108, 12.085], [-1.606, 1.238, 12.11], [-1.635, 3.907, 12.333], [-6.381, 3.957, 12.344], [-6.399, 1.382, 12.41], [-3.987, 2.698, 12.409], [-8.823, 2.702, 12.4], [-0.731, 0.069, 14.422], [-3.122, 1.344, 14.467], [-0.847, 2.656, 14.493], [-7.959, 3.991, 14.477], [-3.16, 3.982, 14.516], [-7.966, 1.384, 14.495], [-5.519, 0.062, 14.505], [-5.546, 2.662, 14.52], [-4.729, 3.968, 16.682], [-4.726, 1.365, 16.674], [-2.348, 2.652, 16.703], [-9.511, 3.97, 16.652], [-2.326, 0.062, 16.686], [-9.522, 1.369, 16.652], [-7.133, 2.67, 16.664], [-7.121, 0.074, 16.654], [-3.912, 2.671, 18.895], [-3.901, 0.074, 18.886], [-1.522, 1.375, 18.897], [-8.707, 2.66, 18.864], [-1.511, 3.968, 18.897], [-8.686, 0.057, 18.846], [-6.305, 1.372, 18.868], [-6.308, 3.964, 18.876]]}, "structure_relaxed_in_r2scan": {"lattice_angstrom": [[0.0, 5.194, 0.0], [-9.565, 0.0, 0.0], [-4.626, 0.01, 35.55]], "species": ["Rh", "Rh", "Rh", "Rh", "Rh", "Rh", "Rh", "Rh", "Rh", "Rh", "Rh", "Rh", "Rh", "Rh", "Rh", "Rh", "N", "N", "Ga", "Ga", "N", "Ga", "Ga", "Ga", "N", "Ga", "N", "N", "N", "Ga", "N", "N", "Ga", "Ga", "Ga", "Ga", "N", "N", "N", "Ga", "Ga", "N", "Ga", "N", "Ga", "N", "Ga", "N", "Ga", "N", "Ga", "N", "Ga", "N", "Ga", "N", "Ga", "N", "Ga", "N", "Ga", "N", "Ga", "N", "Ga", "N", "Ga", "N", "Ga", "N", "Ga", "N", "Ga", "N", "Ga", "N", "Ga", "N", "Ga", "N", "Ga", "N", "Ga", "N", "Ga", "N", "Ga", "N", "Ga", "N", "N", "N", "Ga", "Ga", "Ga", "Ga", "N", "N", "Ga", "N", "N", "N", "N", "Ga", "Ga", "Ga", "Ga", "N", "Ga", "Ga", "N", "N", "Rh", "Rh", "Rh", "Rh", "Rh", "Rh", "Rh", "Rh", "Rh", "Rh", "Rh", "Rh", "Rh", "Rh", "Rh", "Rh", "Rh", "Rh", "Rh", "Rh", "Rh", "Rh", "Rh", "Rh", "Rh", "Rh", "Rh", "Rh", "Rh", "Rh", "Rh", "Rh"], "cartesian_positions_angstrom": [[-0.84, 0.06, -14.531], [-0.86, 2.662, -14.504], [-7.997, 3.959, -14.487], [-3.236, 1.378, -14.518], [-8.002, 1.374, -14.484], [-5.571, 5.23, -14.484], [-3.251, 3.943, -14.479], [-5.647, 2.644, -14.426], [-7.139, 0.107, -12.406], [-2.383, 0.096, -12.429], [-9.556, 3.965, -12.381], [0.005, 1.355, -12.364], [-4.757, 1.297, -12.34], [-4.783, 3.837, -12.136], [-7.283, 2.7, -12.088], [-2.274, 2.696, -12.1], [-1.628, 3.223, -10.129], [-7.936, 3.226, -10.125], [-7.956, 5.189, -10.101], [-1.618, 5.188, -10.103], [-4.778, 3.337, -10.056], [-4.782, 0.086, -10.044], [-0.001, 2.573, -9.285], [-6.356, 2.62, -9.209], [-9.568, 0.624, -9.206], [-3.204, 2.618, -9.207], [-6.388, 0.678, -9.134], [-3.18, 0.676, -9.13], [-0.0, 3.225, -7.409], [-9.566, 5.18, -7.356], [-6.374, 3.245, -7.345], [-3.19, 3.244, -7.344], [-6.376, 5.194, -7.32], [-3.189, 5.193, -7.319], [-1.587, 2.595, -6.455], [-7.978, 2.596, -6.456], [-7.983, 0.64, -6.431], [-1.583, 0.64, -6.43], [-4.783, 0.647, -6.414], [-4.782, 2.601, -6.431], [-4.783, -0.0, -4.587], [-4.783, 3.241, -4.59], [-1.591, -0.002, -4.595], [-1.591, 3.236, -4.606], [-7.974, -0.001, -4.596], [-7.974, 3.236, -4.607], [-6.377, 2.599, -3.682], [-6.377, 0.642, -3.682], [-3.188, 2.599, -3.682], [-3.188, 0.642, -3.682], [0.0, 2.599, -3.682], [0.0, 0.642, -3.682], [-3.188, 0.002, -1.841], [-3.188, 3.239, -1.841], [0.0, 0.002, -1.841], [0.0, 3.239, -1.841], [-6.377, 0.002, -1.841], [-6.377, 3.239, -1.841], [-4.783, 2.599, -0.92], [-4.783, 0.642, -0.92], [-1.594, 2.599, -0.92], [-1.594, 0.642, -0.92], [-7.971, 2.599, -0.92], [-7.971, 0.642, -0.92], [-1.594, 0.002, 0.92], [-1.594, 3.239, 0.92], [-7.971, 0.002, 0.92], [-7.971, 3.239, 0.92], [-4.783, 0.002, 0.92], [-4.783, 3.239, 0.92], [-3.188, 2.599, 1.841], [-3.188, 0.642, 1.841], [0.0, 2.599, 1.841], [0.0, 0.642, 1.841], [-6.377, 2.599, 1.841], [-6.377, 0.642, 1.841], [0.0, 0.002, 3.682], [0.0, 3.239, 3.682], [-6.377, 0.002, 3.682], [-6.377, 3.239, 3.682], [-3.188, 0.002, 3.682], [-3.188, 3.239, 3.682], [-1.594, 2.598, 4.587], [-1.594, 0.645, 4.589], [-7.968, 2.597, 4.596], [-7.968, 0.641, 4.606], [-4.786, 2.597, 4.595], [-4.786, 0.64, 4.606], [-1.595, 5.202, 6.431], [-1.594, 3.248, 6.413], [-7.96, 3.241, 6.431], [-4.795, 3.24, 6.429], [-4.791, 5.196, 6.455], [-7.965, 5.197, 6.456], [-3.188, 2.601, 7.318], [-9.566, 2.602, 7.321], [-3.188, 0.652, 7.343], [-0.004, 0.654, 7.345], [-6.377, 2.588, 7.356], [-6.378, 0.634, 7.408], [-3.198, 3.28, 9.129], [-9.555, 3.282, 9.134], [-6.375, 3.228, 9.205], [-3.174, 5.221, 9.206], [-0.022, 5.224, 9.21], [-6.378, 5.176, 9.285], [-1.595, 2.69, 10.044], [-1.602, 0.748, 10.055], [-4.76, 2.598, 10.101], [-7.986, 2.6, 10.102], [-4.75, 0.633, 10.127], [-8.008, 0.637, 10.126], [-4.115, 0.109, 12.099], [-8.671, 0.112, 12.089], [-1.606, 1.249, 12.134], [-1.633, 3.903, 12.339], [-6.395, 3.961, 12.363], [-6.398, 1.378, 12.38], [-4.006, 2.702, 12.428], [-8.817, 2.713, 12.403], [-0.744, 0.057, 14.424], [-3.14, 1.356, 14.479], [-0.819, 2.643, 14.483], [-7.955, 3.98, 14.482], [-3.154, 3.985, 14.517], [-7.96, 1.372, 14.486], [-5.531, 0.074, 14.503], [-5.551, 2.667, 14.53], [-4.723, 3.97, 16.685], [-4.728, 1.367, 16.682], [-2.336, 2.664, 16.699], [-9.512, 3.964, 16.664], [-2.321, 0.069, 16.694], [-9.515, 1.366, 16.65], [-7.129, 2.666, 16.677], [-7.126, 0.071, 16.667], [-3.893, 2.668, 18.882], [-3.891, 0.069, 18.872], [-1.508, 1.367, 18.885], [-8.698, 2.666, 18.855], [-1.504, 3.963, 18.898], [-8.683, 0.068, 18.85], [-6.297, 1.373, 18.864], [-6.291, 3.964, 18.867]]}}, {"contact_face": "(311)", "contact_strains_percent": [2.8, 0.9], "area_angstrom2": 49.7, "formula": "Ga50N49Rh43", "electron_barrier_eV": 1.58, "hole_barrier_eV": 1.58, "interface_energy_J_per_m2": 2.09, "k_mesh": [4, 4, 1], "largest_force_eV_per_angstrom": 0.115, "relaxation_settled": true, "thickest_mixed_layer_angstrom": 1.2, "contact_atoms": 43, "contact_atoms_over_3.6_angstrom_from_the_semiconductors": 22, "structure_from_the_learned_potential": {"lattice_angstrom": [[3.188, 5.194, 0.0], [-6.377, 5.194, 0.0], [2.792, 0.788, 35.48]], "species": ["Rh", "Rh", "Rh", "Rh", "Rh", "Rh", "Rh", "Ga", "Rh", "Rh", "Rh", "Rh", "N", "Ga", "N", "N", "Ga", "Ga", "Ga", "N", "Ga", "N", "N", "N", "Ga", "Ga", "N", "Ga", "Ga", "Ga", "N", "N", "N", "N", "N", "Ga", "Ga", "Ga", "Ga", "N", "Ga", "N", "Ga", "N", "Ga", "N", "Ga", "N", "Ga", "N", "Ga", "N", "Ga", "N", "Ga", "N", "Ga", "N", "Ga", "N", "Ga", "N", "Ga", "N", "Ga", "N", "Ga", "N", "Ga", "N", "Ga", "N", "Ga", "N", "Ga", "N", "Ga", "N", "Ga", "N", "Ga", "N", "Ga", "N", "Ga", "N", "Ga", "Ga", "Ga", "N", "N", "N", "Ga", "N", "N", "Ga", "N", "Ga", "N", "Ga", "N", "Ga", "N", "Ga", "Ga", "N", "N", "Ga", "N", "Ga", "Rh", "Rh", "Rh", "Rh", "Rh", "Rh", "Rh", "Rh", "Rh", "Rh", "Rh", "Rh", "Rh", "Rh", "Rh", "Rh", "Rh", "Rh", "Rh", "Rh", "Rh", "Rh", "Rh", "Rh", "Rh", "Rh", "Rh", "Rh", "Rh", "Rh", "Rh", "Rh"], "cartesian_positions_angstrom": [[-4.505, 7.364, -14.61], [-3.74, 4.709, -14.583], [0.244, 7.371, -14.567], [1.084, 4.73, -14.571], [-0.52, 1.465, -13.538], [-1.419, 4.069, -13.421], [-2.26, 6.626, -13.344], [-3.057, 9.196, -13.369], [-4.734, 5.814, -12.489], [0.325, 5.813, -12.324], [-0.814, 8.484, -12.234], [1.129, 3.208, -12.221], [-1.543, 5.445, -11.977], [-1.547, 2.517, -11.591], [-1.524, 8.427, -10.181], [1.566, 3.258, -10.159], [1.532, 5.197, -10.137], [-4.78, 5.176, -10.126], [-1.616, 5.177, -10.032], [-1.573, 3.255, -9.877], [-3.171, 7.802, -9.351], [-0.024, 0.631, -9.242], [-3.207, 5.857, -9.203], [-0.028, 5.839, -9.138], [-0.037, 7.783, -9.13], [0.063, 2.583, -9.133], [-3.185, 8.414, -7.432], [-3.198, 10.364, -7.374], [-3.196, 5.205, -7.345], [-0.002, 5.179, -7.312], [-3.2, 3.25, -7.314], [0.022, 3.228, -7.312], [-4.797, 5.83, -6.45], [1.601, 5.831, -6.438], [-1.604, 5.836, -6.429], [-1.613, 7.796, -6.44], [-4.755, 7.785, -6.44], [-1.593, 2.595, -6.424], [-1.597, 5.195, -4.59], [-1.594, 3.239, -4.592], [-4.785, 5.195, -4.6], [-1.601, 8.433, -4.602], [1.598, 5.192, -4.594], [1.602, 3.236, -4.603], [-3.188, 2.599, -3.682], [0.0, 5.836, -3.682], [-3.188, 7.792, -3.682], [-3.188, 5.836, -3.682], [0.0, 2.599, -3.682], [0.0, 0.642, -3.682], [0.0, 5.196, -1.841], [0.0, 3.239, -1.841], [-3.188, 5.196, -1.841], [-3.188, 3.239, -1.841], [0.0, 0.002, -1.841], [-3.188, 8.433, -1.841], [-1.594, 2.599, -0.92], [1.594, 5.836, -0.92], [-1.594, 7.792, -0.92], [-1.594, 5.836, -0.92], [1.594, 2.599, -0.92], [-4.783, 5.836, -0.92], [1.594, 5.196, 0.92], [1.594, 3.239, 0.92], [-1.594, 5.196, 0.92], [-1.594, 3.239, 0.92], [-4.783, 5.196, 0.92], [-1.594, 8.433, 0.92], [0.0, 2.599, 1.841], [0.0, 0.642, 1.841], [-3.188, 2.599, 1.841], [0.0, 5.836, 1.841], [-3.188, 7.792, 1.841], [-3.188, 5.836, 1.841], [0.0, 0.002, 3.682], [-3.188, 8.433, 3.682], [0.0, 5.196, 3.682], [0.0, 3.239, 3.682], [-3.188, 5.196, 3.682], [-3.188, 3.239, 3.682], [1.596, 2.6, 4.597], [-4.783, 5.837, 4.605], [-1.596, 2.594, 4.588], [1.595, 5.832, 4.606], [-1.593, 7.796, 4.591], [-1.595, 5.84, 4.592], [-1.596, 5.198, 6.423], [1.598, 5.196, 6.449], [-4.781, 5.208, 6.45], [-1.604, 3.243, 6.425], [-1.586, 8.447, 6.428], [1.597, 3.238, 6.446], [-0.018, 2.588, 7.317], [-0.013, 5.843, 7.343], [-3.173, 5.845, 7.358], [-3.165, 7.799, 7.339], [0.001, 0.637, 7.385], [-0.005, 7.792, 7.344], [-0.035, 3.286, 9.143], [-0.023, 5.229, 9.191], [-3.149, 8.455, 9.189], [-3.163, 5.198, 9.204], [-3.204, 3.263, 9.189], [-3.185, 10.394, 9.267], [1.568, 2.622, 9.946], [1.572, 5.912, 10.009], [-4.754, 5.9, 10.034], [-1.578, 2.665, 10.11], [-1.588, 5.842, 10.154], [-1.611, 7.795, 10.209], [-4.093, 6.021, 11.979], [0.984, 6.01, 11.968], [-3.212, 3.45, 12.008], [1.705, 3.486, 12.165], [-1.533, 5.425, 12.224], [-0.776, 2.79, 12.873], [-2.385, 7.888, 12.885], [0.016, 0.151, 13.007], [-0.104, 7.177, 14.094], [-4.087, 4.585, 14.158], [0.582, 4.646, 14.146], [-4.886, 7.183, 14.19], [-1.708, 3.895, 15.183], [-2.464, 6.472, 15.193], [-3.292, 9.092, 15.247], [-0.895, 1.324, 15.233], [-0.126, 5.78, 16.362], [-0.914, 8.378, 16.385], [-4.893, 5.779, 16.388], [0.698, 3.191, 16.386], [-1.718, 2.479, 17.472], [-2.508, 5.075, 17.453], [-3.3, 7.67, 17.463], [2.263, 5.082, 17.501], [-0.154, 4.352, 18.66], [-0.93, 6.948, 18.64], [-4.919, 4.369, 18.656], [0.649, 1.764, 18.658], [1.446, 6.289, 19.719], [-2.547, 3.656, 19.771], [-3.309, 6.223, 19.736], [-4.132, 8.856, 19.733]]}, "structure_relaxed_in_r2scan": {"lattice_angstrom": [[3.188, 5.194, 0.0], [-6.377, 5.194, 0.0], [2.804, 0.796, 35.489]], "species": ["Rh", "Rh", "Rh", "Rh", "Rh", "Rh", "Rh", "Ga", "Rh", "Rh", "Rh", "Rh", "N", "Ga", "N", "N", "Ga", "Ga", "Ga", "N", "Ga", "N", "N", "N", "Ga", "Ga", "N", "Ga", "Ga", "Ga", "N", "N", "N", "N", "N", "Ga", "Ga", "Ga", "Ga", "N", "Ga", "N", "Ga", "N", "Ga", "N", "Ga", "N", "Ga", "N", "Ga", "N", "Ga", "N", "Ga", "N", "Ga", "N", "Ga", "N", "Ga", "N", "Ga", "N", "Ga", "N", "Ga", "N", "Ga", "N", "Ga", "N", "Ga", "N", "Ga", "N", "Ga", "N", "Ga", "N", "Ga", "N", "Ga", "N", "Ga", "N", "Ga", "Ga", "Ga", "N", "N", "N", "Ga", "N", "N", "Ga", "N", "Ga", "N", "Ga", "N", "Ga", "N", "Ga", "Ga", "N", "N", "Ga", "N", "Ga", "Rh", "Rh", "Rh", "Rh", "Rh", "Rh", "Rh", "Rh", "Rh", "Rh", "Rh", "Rh", "Rh", "Rh", "Rh", "Rh", "Rh", "Rh", "Rh", "Rh", "Rh", "Rh", "Rh", "Rh", "Rh", "Rh", "Rh", "Rh", "Rh", "Rh", "Rh", "Rh"], "cartesian_positions_angstrom": [[-4.499, 7.353, -14.617], [-3.746, 4.727, -14.596], [0.278, 7.39, -14.566], [1.085, 4.742, -14.608], [-0.504, 1.492, -13.503], [-1.379, 4.114, -13.439], [-2.226, 6.635, -13.373], [-3.057, 9.21, -13.433], [-4.718, 5.827, -12.524], [0.329, 5.819, -12.362], [-0.874, 8.524, -12.188], [1.21, 3.232, -12.21], [-1.55, 5.453, -11.969], [-1.617, 2.57, -11.616], [-1.525, 8.422, -10.129], [1.565, 3.259, -10.127], [1.526, 5.19, -10.15], [-4.782, 5.174, -10.148], [-1.619, 5.19, -10.026], [-1.578, 3.264, -9.878], [-3.174, 7.8, -9.333], [-0.028, 0.629, -9.246], [-3.212, 5.853, -9.193], [-0.025, 5.84, -9.136], [-0.032, 7.782, -9.117], [0.055, 2.578, -9.141], [-3.186, 8.415, -7.414], [-3.199, 10.365, -7.386], [-3.199, 5.202, -7.349], [-0.001, 5.176, -7.317], [-3.196, 3.248, -7.298], [0.017, 3.226, -7.308], [-4.799, 5.83, -6.449], [1.602, 5.829, -6.436], [-1.604, 5.835, -6.427], [-1.613, 7.793, -6.438], [-4.759, 7.784, -6.44], [-1.591, 2.591, -6.421], [-1.597, 5.193, -4.593], [-1.593, 3.238, -4.586], [-4.786, 5.194, -4.604], [-1.601, 8.433, -4.595], [1.598, 5.191, -4.597], [1.601, 3.235, -4.597], [-3.188, 2.599, -3.682], [0.0, 5.836, -3.682], [-3.188, 7.792, -3.682], [-3.188, 5.836, -3.682], [0.0, 2.599, -3.682], [0.0, 0.642, -3.682], [0.0, 5.196, -1.841], [0.0, 3.239, -1.841], [-3.188, 5.196, -1.841], [-3.188, 3.239, -1.841], [0.0, 0.002, -1.841], [-3.188, 8.433, -1.841], [-1.594, 2.599, -0.92], [1.594, 5.836, -0.92], [-1.594, 7.792, -0.92], [-1.594, 5.836, -0.92], [1.594, 2.599, -0.92], [-4.783, 5.836, -0.92], [1.594, 5.196, 0.92], [1.594, 3.239, 0.92], [-1.594, 5.196, 0.92], [-1.594, 3.239, 0.92], [-4.783, 5.196, 0.92], [-1.594, 8.433, 0.92], [0.0, 2.599, 1.841], [0.0, 0.642, 1.841], [-3.188, 2.599, 1.841], [0.0, 5.836, 1.841], [-3.188, 7.792, 1.841], [-3.188, 5.836, 1.841], [0.0, 0.002, 3.682], [-3.188, 8.433, 3.682], [0.0, 5.196, 3.682], [0.0, 3.239, 3.682], [-3.188, 5.196, 3.682], [-3.188, 3.239, 3.682], [1.596, 2.598, 4.599], [-4.783, 5.836, 4.599], [-1.598, 2.592, 4.592], [1.595, 5.832, 4.601], [-1.592, 7.794, 4.596], [-1.595, 5.839, 4.586], [-1.595, 5.192, 6.42], [1.595, 5.191, 6.449], [-4.781, 5.201, 6.446], [-1.607, 3.237, 6.425], [-1.582, 8.44, 6.431], [1.597, 3.234, 6.441], [-0.018, 2.583, 7.323], [-0.015, 5.839, 7.336], [-3.173, 5.839, 7.341], [-3.165, 7.792, 7.344], [0.001, 0.634, 7.367], [-0.003, 7.785, 7.361], [-0.032, 3.273, 9.136], [-0.027, 5.216, 9.191], [-3.148, 8.448, 9.18], [-3.163, 5.184, 9.19], [-3.194, 3.248, 9.212], [-3.183, 10.384, 9.25], [1.572, 2.61, 9.958], [1.572, 5.892, 9.992], [-4.752, 5.885, 10.006], [-1.554, 2.643, 10.145], [-1.6, 5.836, 10.128], [-1.625, 7.782, 10.23], [-4.121, 6.033, 11.955], [0.953, 5.996, 11.944], [-3.228, 3.488, 11.991], [1.7, 3.499, 12.176], [-1.533, 5.445, 12.219], [-0.79, 2.764, 12.867], [-2.393, 7.86, 12.924], [0.008, 0.161, 13.001], [-0.104, 7.174, 14.09], [-4.087, 4.579, 14.143], [0.576, 4.638, 14.148], [-4.924, 7.204, 14.186], [-1.72, 3.916, 15.196], [-2.499, 6.494, 15.239], [-3.29, 9.095, 15.266], [-0.912, 1.312, 15.257], [-0.114, 5.786, 16.36], [-0.906, 8.393, 16.377], [-4.893, 5.779, 16.379], [0.712, 3.192, 16.392], [-1.71, 2.511, 17.468], [-2.495, 5.084, 17.482], [-3.302, 7.671, 17.484], [2.271, 5.104, 17.527], [-0.144, 4.367, 18.65], [-0.916, 6.985, 18.614], [-4.9, 4.376, 18.641], [0.66, 1.792, 18.649], [1.454, 6.294, 19.71], [-2.52, 3.652, 19.765], [-3.306, 6.245, 19.743], [-4.109, 8.863, 19.747]]}}], "notes_on_the_results": {"notes": ["the search could add or remove atoms at the chemical potentials given, as if from a reservoir, and the interface energy includes what that gained; had the two crystals been their only source, with pure elements left over, the same cells would give 2.12 J/m², or less if those elements reacted in turn"]}, "run_times": ["structure search with the learned potential PET-MAD, 4 runs (142 to 198 atoms): 740 to 1,055 s each on 16 vCPUs (AMD EPYC).", "r²SCAN relaxation in our DFT code, 3 runs (142 to 145 atoms): 98 to 182 s each on 16 vCPUs (AMD EPYC).", "r²SCAN single point in our DFT code (145 atoms): 648 s on 16 vCPUs (AMD EPYC).", "r²SCAN single point in our DFT code, 2 runs (142 to 144 atoms): 152 to 251 s each on 16 vCPUs (AMD EPYC)."]}